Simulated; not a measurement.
{"formula": "FrBiSe2", "space_group": "R-3m", "property": "spin–orbit splittings at the band edges", "method": {"name": "r²SCAN with spin–orbit coupling", "program": "dft", "known_error": "In our tests on 11 semiconductors with no atom heavier than tellurium, r²SCAN's split-off energies were typically 5% under the measured ones (in Carrier and Wei, arXiv:cond-mat/0403409), while its gaps are usually too narrow, and its spin splittings have had only one test against measurement (Sakano et al., arXiv:1205.3005)."}, "notes": ["The bands, and so the gap, were made self-consistent with spin–orbit coupling, with no atom moved.", "The crystal has an inversion, which with time reversal keeps every level twofold, so no band's spins are split.", "Coordinates of k are in the reciprocal axes of the conventional cell.", "The remaining notes are on the crystal's structure and ground state.", "Rough estimates, from structures that learned potentials relaxed, put some other structures of this formula higher, and DFT didn't calculate them.", "Nearly all the compounds of Fr from which the hull is built are copies of like elements' compounds, so a missing competing phase is likelier than usual.", "Without spin–orbit coupling, the gap in r²SCAN+rVV10 of a compound of Pb, Bi or Po can be far wider than the real one, as it is in PbTe and Bi₂Te₃.", "With spin–orbit coupling a gap in r²SCAN+rVV10 is usually too narrow, so it needn't be nearer the real one than the gap without."], "structure": {"cell": {"a": 4.316, "c": 25.538}, "sites": [["Fr", "3a", 0, 0, 0], ["Bi", "3b", 0, 0, 0.5], ["Se", "6c", 0, 0, 0.2301]], "relaxed_in": "r²SCAN+rVV10", "starting_structure": "a guess, made by putting other elements into another crystal's structure, with its cell estimated from like compounds, by learned potentials and a fit to DFT's volumes"}, "values": {"r²SCAN_gap_without_the_coupling_eV": 1.31, "r²SCAN_gap_with_the_coupling_eV": 0.84, "valence_top_at": "near k = (0.23, 0.23, 1.5)", "conduction_bottom_at": "zone-boundary point k = (0, 0, 1.5)", "valence_spin_splitting_meV": 0, "valence_spin_splitting_coefficient_α_eV_Å": 0, "conduction_spin_splitting_meV": 0, "conduction_spin_splitting_coefficient_α_eV_Å": 0}, "ground_state": {"method": "r²SCAN+rVV10", "program": "dft", "energy_above_hull_meV_per_atom": 0, "magnetic_order": "none"}, "notes_on_the_results": {"notes": ["Without the coupling, neither edge is a threefold level that lies clear of the other bands, so no split-off energy is given."]}, "run_times": {"this_property": ["r²SCAN single point, 2 runs (4 atoms): 6 s (81 k-points) and 8 s (338 k-points) on 4 vCPUs.", "r²SCAN single point with band energies, 4 runs (4 atoms, 81 k-points): from 5 s (bands at 8 k-points) to 8 s (bands at 51 k-points) on 4 vCPUs, summing to 25 s.", "r²SCAN+SOC single point with band energies (4 atoms, 81 k-points, with a search for the band edges over many further k-points): 50 s on 16 vCPUs (Intel Xeon).", "Together these used 16 vCPU-minutes."]}}